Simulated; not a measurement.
{"property": "XPS core-level shifts at a defect", "host": "anatase TiO₂", "formula": "TiO2", "space_group": "I4_1/amd", "defect": "F on a site of O next to a vacancy of Ti", "symbol": "F_O–v_Ti(-3)", "charge": -3, "series": ["Core-level shifts of F in anatase TiO₂", "Core-level shifts of the host's atoms around a guest on a site of O next to a vacancy of Ti in anatase TiO₂"], "method": "Every value is calculated by DFT, and not measured, in the plane-wave PAW program VASP 6.6.1. The cell has 162 sites, on a lattice from r²SCAN in our DFT code, with one mean-value k-point, a cutoff of 410 eV and the PAW files F, O and Ti_sv. The start is the lowest state of this charge in an earlier search of many sites, shapes and spins, in r²SCAN and HSE06. Its relaxation is in the meta-GGA r²SCAN, as a closed shell. That state's bonds, charges and core levels are used to choose at most three atoms, within 5.5 Å of the defect. On that structure, r²SCAN, the screened hybrid HSE06 and the GGA PBEsol give each one's binding energy as the difference of two total energies (ΔSCF), without and with a whole core hole. Its electron leaves the cell, the valence electrons relax, and the atoms and the other core electrons are held. The hole has no spin, and there is no spin–orbit coupling. Such an energy holds a constant of the PAW file, so only its shift is given, from a reference in the same supercell. Our own code aligns each cell with the perfect one by its far atoms' core levels, and takes out the potential of a charged defect's images, as Kumagai and Oba's point charges (Phys. Rev. B 89, 195205) in the crystal's calculated static permittivity. Bader charges are from critic2, with the smooth valence density summed in the whole density's basins, so they can differ from all-electron ones. The warm-ups start from neutral atoms' density, which in a charged cell draws a harmless warning from VASP's mixer (BRMIX).", "definitions": "A positive shift is to a higher binding energy. It's that between two peaks of one sample, with one Fermi level, in the limit of few defects. A defect that moves the Fermi level also moves all the peaks together, which isn't counted. A charged defect's own potential is counted, with no screening by free carriers or by a nearby defect of the other sign. The initial-state part is from the Kohn–Sham core level in the ground state, and the screening part is the rest, which is negative where the electrons screen the hole better than at the reference. The final state is the one that an SCF with a closed shell reached, and there are no satellites, widths or intensities. Few atoms lie beside a dilute defect, so a shift doesn't show that its peak could be seen. A small v is a vacancy.", "lab_check": "This method missed its lab check, whose mark was a mean miss of 25%. On 36 shifts of a host's atom with one or two known bonds changed, r²SCAN's mean miss was 0.63 eV, or 56% of the measured shifts' mean size (59% in HSE06 and 52% in PBEsol). Of the 34 that were measured at 0.3 eV or more, it gave 33 the right sign and 1 almost no shift, but it gave the smaller shift of Si–H in silicon the wrong sign. All are lines of O, C, Si, Ge or As, so no metal's line was checked, and none was measured at a lone defect in a bulk crystal. They are of the same bond at a surface, at an interface or in a film, where its strain, screening and charge differ. Our shift was too large in 13 of the 14 where our defect was charged (mostly O–H), and too small in 15 of the 22 where it was neutral. On 6 shifts between two forms of a guest, mostly in heavily doped or implanted samples, r²SCAN's mean miss was 2.55 eV (89%), with every sign right. Most of that miss is from two shifts in SiO₂ between forms of opposite charge, which it made about 2.5 times too large.", "known_error": "In our tests in r²SCAN, a cell about twice as large moved 35 shifts at 16 charged defects by a mean 0.02 eV (1.5% of their mean size) and at most 0.08, and 12 shifts at 6 neutral ones by a mean 0.04 eV (6%) and at most 0.15, at a deep defect in silicon. A cutoff of 600 eV with harder PAW files for the light elements moved 20 shifts by a mean 0.01 eV (0.7%). Like atoms' core levels in the perfect cells differ by up to 0.04 eV, and mostly by under 0.01, so a shift of under 0.1 eV means little. Searching 61 defects again, with three times the random moves, found a lower state at 7 of their 183 stable charges (4%).", "lines": [{"line": "F 1s", "atom": "F1", "which": "the defect's own F", "neighbours_in_r²SCAN": "2 Ti at 1.96 to 1.97 Å", "Bader_charge_in_r²SCAN_e": -0.73, "against": "the line of F_O(+1) in the same crystal", "shift_eV": {"r²SCAN": -0.94, "HSE06": -0.99, "PBEsol": -0.86}, "agreement_between_methods": "The three methods agree on the sign. They span 0.13 eV, or 14% of their mean size.", "parts_in_r²SCAN_eV": {"initial_state": -0.93, "screening": -0.01}, "alignment_and_images_included_in_r²SCAN_eV": -0.35, "reference_sites_in_r²SCAN": [{"neighbours": "3 Ti at 2.06 to 2.20 Å and 2 O at 2.46 Å", "Bader_charge_e": -0.77}]}, {"line": "Ti 2p", "atom": "Ti3", "which": "the Ti whose bonds the defect changes most, or one of several such, which is on or near a site of its own, 2.0 Å from the nearest part of the defect", "neighbours_in_r²SCAN": "5 O at 1.81 to 2.15 Å and 1 F at 1.97 Å", "Bader_charge_in_r²SCAN_e": 2.31, "against": "the line of Ti in the perfect crystal", "shift_eV": {"r²SCAN": -0.31, "HSE06": -0.35, "PBEsol": -0.29}, "agreement_between_methods": "The three methods agree on the sign. They span 0.06 eV, or 19% of their mean size.", "parts_in_r²SCAN_eV": {"initial_state": -0.45, "screening": 0.14}, "alignment_and_images_included_in_r²SCAN_eV": -0.29, "reference_sites_in_r²SCAN": [{"neighbours": "6 O at 1.93 to 1.99 Å", "Bader_charge_e": 2.33}]}, {"line": "O 1s", "atom": "O6", "which": "the O whose bonds the defect changes most, or one of several such, which is on or near a site of its own, 2.0 Å from the nearest part of the defect", "neighbours_in_r²SCAN": "2 Ti at 1.80 to 1.84 Å", "Bader_charge_in_r²SCAN_e": -0.99, "against": "the line of O in the perfect crystal", "shift_eV": {"r²SCAN": -0.46, "HSE06": -0.51, "PBEsol": -0.41}, "agreement_between_methods": "The three methods agree on the sign. They span 0.10 eV, or 22% of their mean size.", "parts_in_r²SCAN_eV": {"initial_state": -0.35, "screening": -0.11}, "alignment_and_images_included_in_r²SCAN_eV": -0.3, "reference_sites_in_r²SCAN": [{"neighbours": "3 Ti at 1.93 to 1.99 Å", "Bader_charge_e": -1.16}]}], "structure_in_r²SCAN": {"shape": "One F lies 0.37 Å from a 3-fold site of O, with 2 Ti at 1.96 to 1.97 Å. A 6-fold site of Ti is empty, 2.36 Å from the F.", "largest_force_eV_per_Å": 0.03, "triplet_above_the_closed_shell_at_this_structure_and_k_point_eV": 2.85, "nearest_and_most_shifted_atoms": {"columns": "atom, x, y and z (Å from the defect's middle), Bader charge (e), and initial-state shift (eV; F 1s, O 1s and Ti 2p) from its own site in the perfect crystal, or for one of the defect's own atoms from its reference", "rows": ["F1 0.000 0.000 -1.178 -0.73 -0.93", "Ti2 -0.001 -1.957 -1.101 +2.32 -0.43", "Ti3 -0.001 1.964 -1.098 +2.31 -0.45", "O4 1.950 -0.005 1.623 -1.01 -0.55", "O5 -1.959 -0.001 1.617 -1.01 -0.55", "O6 0.004 -1.958 0.702 -0.99 -0.35", "O7 -0.001 1.966 0.707 -0.99 -0.36", "O8 -0.001 -0.001 3.518 -1.05 -0.76", "O9 1.870 1.896 -1.611 -1.18 -0.22", "O10 -1.877 1.898 -1.606 -1.18 -0.21", "O11 -1.879 -1.897 -1.613 -1.18 -0.16", "O12 1.875 -1.906 -1.616 -1.17 -0.17", "O13 -0.002 1.931 -3.247 -1.17 -0.34", "O14 -0.002 -1.944 -3.252 -1.17 -0.29", "Ti15 -1.796 0.004 3.439 +2.30 -0.84", "Ti16 1.791 -0.004 3.446 +2.29 -0.83", "Ti17 3.714 0.000 1.222 +2.28 -0.60", "Ti18 -3.726 0.002 1.224 +2.28 -0.60"]}, "references": {"F_O(+1)": "One F lies on a 3-fold site of O, with 3 Ti at 2.06 to 2.20 Å and 2 O at 2.46 Å."}, "primitive_cell_Å": ["-3.7775 0.0000 0.0000", "0.0000 -3.7775 0.0000", "1.8888 1.8888 4.7904"], "supercell_matrix": [[2, -1, 2], [1, -2, -2], [4, 1, 1]], "nearest_image_Å": 12.8}, "run_times": ["r²SCAN relaxation in VASP, with core levels and a triplet's single point, 2 runs (161 to 162 atoms): 660 to 1,430 s each on 16 vCPUs (AMD EPYC, Intel Xeon).", "r²SCAN relaxation of the perfect cell in VASP, with core levels and Bader charges (162 atoms): 393 s on 16 vCPUs (AMD EPYC).", "r²SCAN single point in VASP, and its Bader charges in critic2, 3 runs (161 to 162 atoms): 255 to 346 s each on 16 vCPUs (AMD EPYC).", "r²SCAN single points without a core hole and with each, in VASP, from a semilocal warm-up, 4 runs (161 to 162 atoms): 442 to 2,850 s each on 16 vCPUs (AMD EPYC, Intel Xeon).", "HSE06 single point without a core hole, in VASP, from a semilocal warm-up, 3 runs (161 to 162 atoms): 1,443 to 3,002 s each on 16 vCPUs (AMD EPYC, Intel Xeon).", "HSE06 single point with a core hole, in VASP, from a semilocal warm-up, 6 runs (161 to 162 atoms): 1,610 to 4,308 s each on 16 vCPUs (AMD EPYC, Intel Xeon).", "PBEsol single points without a core hole and with each, in VASP, from a semilocal warm-up, 4 runs (161 to 162 atoms): 367 to 727 s each on 16 vCPUs (AMD EPYC).", "PBEsol single point without a core hole, in VASP, from a semilocal warm-up (162 atoms): 159 s on 16 vCPUs (AMD EPYC)."]}